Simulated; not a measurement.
{"formula": "Pd2Pt3Zn3", "space_group": "Immm", "property": "orbital make-up of the electronic states", "method": {"name": "r²SCAN, with Löwdin's projections of the states", "program": "our DFT code", "known_error": "In our tests on 61 crystals, our DFT code and VASP agreed within 0.05 eV on a centre and 1 point on a share nine times in ten, but another choice of orbitals often changes a share by 10 to 60% of itself, and typically moves a centre by 0.1 eV, or by 0.3 for an early metal's d and 0.7 for a metal's p."}, "notes": ["Our DFT code projects the states on free atoms' orbitals, made orthogonal by Löwdin's method, and our own script averages over energy, so counts and shares are approximate.", "A shell's centre is the mean energy of the middle 80% of its filled states, over all its element's atoms, and its marks are the means around their 10% and 90% points. Its count includes its share of the bonds, so a formally empty shell has one too.", "In our tests against measurement (in arXiv:1505.05245 and arXiv:2007.11150), r²SCAN put the d states of Zn and Cd 1.6 to 3.2 eV too high.", "Energies are from the Fermi level, and states are counted down to −12 eV, or −17 for Zn 3d. A shell may have gaps between its marks, so its centre is a mean and needn't be a level. Weight in a distant band can pull a mark far out, and the centre too.", "Densities of states are of both spins, and are converged to about 5%, except beside narrow peaks and in dips. Those at the Fermi level are averaged over about 0.1 eV, so beside a steep edge they take in its tail.", "The rest of the states lies in shells that aren't named, such as most elements' outer s, or in no orbital, as between the atoms. Most metals' empty p shells aren't projected on, so their neighbours' counts and shares take in part of that weight.", "These states are calculated without spin–orbit coupling, which would split Pt 5d."], "values": {"filled_shells": {"Pd 4d": {"electrons_per_atom": 9.4, "centre_eV": -2.88, "lower_mark_eV": -5.1, "upper_mark_eV": -1.0}, "Pt 5d": {"electrons_per_atom": 9.2, "centre_eV": -3.22, "lower_mark_eV": -5.8, "upper_mark_eV": -1.2}, "Zn 3d": {"electrons_per_atom": 10.0, "centre_eV": -7.33, "lower_mark_eV": -7.7, "upper_mark_eV": -6.3}}, "states_at_the_fermi_level_per_eV_per_atom": 0.37, "mean_states_per_eV_per_atom_in_ranges_from_the_fermi_level": {"−1.5 to 0 eV": 0.83, "−0.3 to 0 eV": 0.36, "0 to 0.3 eV": 0.33, "0 to 1.5 eV": 0.33}, "shares_at_the_fermi_level_percent": {"Pt 5d": 38, "Pd 4d": 32, "Zn 3d": 1, "the rest": 30}, "states_at_the_fermi_level_per_eV_per_atom_of_its_element": {"Pd 4d": 0.47, "Pt 5d": 0.38, "Zn 3d": 0.008}}, "structure": {"cell": {"a": 3.671, "b": 4.033, "c": 15.609}, "sites": [["Pd", "4i", 0, 0, 0.2438], ["Pt", "2a", 0, 0, 0], ["Pt", "4j", 0.5, 0, 0.3781], ["Zn", "2c", 0.5, 0.5, 0], ["Zn", "4j", 0.5, 0, 0.1271]], "relaxed_in": "r²SCAN", "starting_structure": "a calculated one from the Alexandria database"}, "ground_state": {"method": "r²SCAN", "program": "our DFT code", "energy_above_hull_meV_per_atom": 33, "magnetic_order": "none"}, "notes_on_the_results": {"notes": ["Within 1.5 eV of the Fermi level the density of states, per eV and atom and averaged over about 0.1 eV, is highest (1.57) at −1.30 eV. Within 1.5 eV of the Fermi level it is lowest (0.25) at the upper end of that range."]}, "run_times": {"this_property": ["Our DFT code, r²SCAN single point with density of states (8 atoms, 10×10×10 k-mesh, 18×18×18 k-mesh for the density of states): 52 s on 16 vCPUs (Intel Xeon)."]}}